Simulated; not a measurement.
{"formula": "Sr2Au4InAl3", "space_group": "P-4m2", "property": "plasma frequency and Fermi velocity", "method": {"name": "r²SCAN", "program": "The DFT code and BoltzTraP2 26.3.1", "known_error": "In our tests on 28 metals, its plasma frequencies missed the measured ones by 13% in the median and were mostly too high, most of all in the magnets Fe and FeSn, at 1.7 and 2.6 times the measured."}, "notes": ["BoltzTraP2 interpolated the bands from 594 irreducible k-points. The sums over the Fermi surface are at 300 K, without spin–orbit coupling. The plasma frequency is Drude's, unscreened. All electrons are taken to have one mean free path λ, which isn't calculated. Correlations that make electrons heavier are left out."], "values": {"plasma_frequency_eV": 4.95, "rms_fermi_velocity_1e5_m_per_s": 7.03, "resistivity_times_mean_free_path_1e-16_ohm_m2": 14.6, "lowest_plasma_frequency_eV": 3.07, "highest_plasma_frequency_eV": 5.67, "resistivity_times_mean_free_path_along_best_axis_1e-16_ohm_m2": 11.2, "resistivity_times_mean_free_path_along_worst_axis_1e-16_ohm_m2": 36.8}, "structure": {"cell": {"a": 4.532, "c": 10.764}, "sites": [["Sr", "2g", 0, 0.5, 0.2442], ["Au", "1a", 0, 0, 0], ["Au", "1b", 0.5, 0.5, 0], ["Au", "2g", 0, 0.5, 0.645], ["In", "1c", 0.5, 0.5, 0.5], ["Al", "1d", 0, 0, 0.5], ["Al", "2g", 0, 0.5, 0.8818]], "relaxed_in": "r²SCAN", "starting_structure": "a calculated one from the Alexandria database"}, "ground_state": {"method": "r²SCAN", "program": "dft", "energy_above_hull_meV_per_atom": 21, "magnetic_order": "none"}, "notes_on_the_results": {"notes": ["The plasma frequency is 5.67 eV in the ab plane and 3.07 along c, with a root mean square of 4.95. On their own k-mesh, these sums have 0.42 states per eV and atom at the Fermi level.", "The resistivity times λ is 11.2 × 10⁻¹⁶ Ω m² in the ab plane and 36.8 along c, with a harmonic mean of 14.6."]}, "run_times": {"this_property": ["r²SCAN single point with band energies (10 atoms, 196 k-points, bands at 42 k-points): 15 s on 4 vCPUs (AMD EPYC).", "r²SCAN single point with band energies, 6 runs (10 atoms, 196 k-points): from 12 s (bands at 105 k-points) to 27 s (bands at 594 k-points) on 16 vCPUs (AMD EPYC), summing to 2.0 min.", "BoltzTraP2, band interpolation and Boltzmann transport, 4 runs (10 atoms, 8 bands): from 5 s (42 irreducible k-points) to 8 s (594 irreducible k-points) on 4 vCPUs (Intel Xeon), summing to 28 s.", "Together these used 35 vCPU-minutes."]}}